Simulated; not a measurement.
{"formula": "SrBi4Fe4TiO15", "space_group": "Cm", "property": "refractive index and optical absorption", "method": {"name": "r²SCAN+U by independent particles, moved to HSE06's gap, without excitons, local fields, phonons or spin–orbit coupling", "program": "dft", "known_error": "We have no test on magnets, and in our tests on 54 other crystals with direct gaps over 1.2 eV, it missed the refractive index measured below the gap by 3% on average."}, "notes": ["In a magnet one shift for all transitions is crude, and those within an ion's own shell, which colour many such crystals, are missing. If p, d or f levels of Bi form a band edge, spin–orbit coupling mixes them, which can brighten a weak or forbidden transition, though not one that parity forbids.", "Spin–orbit coupling, which is left out, narrows the band gap by an estimated 0.23 eV, and may move the onsets by as much.", "The onsets share the error of HSE06's gap. In our tests on 44 magnetic insulators of 3d metals, HSE06 missed the measured gap, mostly an edge of absorption, by 0.7 eV on average, and was usually too wide.", "Coordinates of k are in the reciprocal axes of the conventional cell.", "The remaining notes are on the crystal's structure and ground state.", "In our tests on oxides, the gap in r²SCAN with a U missed measured ones by 0.5 eV on average, and was about as often too wide as too narrow.", "With spin–orbit coupling a gap in r²SCAN+U is usually too narrow, so it needn't be nearer the real one than the gap without.", "r²SCAN+U can choose the wrong magnetic order, or give one to a crystal that really has none."], "caution": "The crystal's structure or ground state is in some doubt; see the notes after the results.", "structure": {"cell": {"a": 5.363, "b": 26.678, "c": 4.736, "beta": 92.77}, "sites": [["Sr", "2a", 0.0071, 0, -0.0858], ["Bi", "4b", 0.0333, 0.3996, 0.8565], ["Bi", "4b", 0.0328, 0.2009, 0.8597], ["Fe", "4b", -0.0173, 0.0988, 0.4375], ["Fe", "4b", 0.4782, 0.1998, 0.4329], ["Ti", "2a", 0.4802, 0, 0.441], ["O", "2a", 0.4925, 0, 0.0679], ["O", "4b", 0.2194, 0.152, 0.5638], ["O", "4b", 0.2226, 0.3514, 0.5663], ["O", "4b", 0.2288, 0.2502, 0.569], ["O", "4b", 0.2284, 0.4501, 0.5747], ["O", "4b", 0.2425, 0.05, 0.5405], ["O", "4b", 0.4342, 0.4023, 0.0481], ["O", "4b", 0.4435, 0.2011, 0.0427]], "relaxed_in": "r²SCAN+U (U = 2.5 eV on Fe and 1.4 eV on Ti)", "starting_structure": "a calculated one from the Materials Project"}, "values": {"refractive_index_at_long_wavelengths": 2.26, "electronic_permittivity": 5.1, "refractive_index_at_589_nm": 2.35, "refractive_index_at_589_nm_by_polarisation": {"at 34° from c": 2.28, "along b": 2.36, "at 37° from a": 2.42}, "birefringence_at_long_wavelengths": 0.11, "birefringence_at_589_nm": 0.135, "abbe_number": 18, "onset_of_direct_absorption_at_1_per_μm_eV": 3.85, "onset_above_band_gap_eV": 0.31, "onset_of_direct_absorption_at_10_per_μm_eV": 4.0, "direct_absorption_at_589_nm_per_μm": 0, "efficiency_of_an_ideal_solar_cell_0.5_μm_thick_by_direct_absorption_percent": 0.2}, "ground_state": {"method": "r²SCAN+U", "program": "dft", "energy_above_hull_meV_per_atom": 23, "magnetic_order": "antiferromagnetic"}, "notes_on_the_results": {"notes": ["Every transition is moved up by 0.84 eV, which makes the least direct gap 3.80 eV, as in HSE06. The band gap in HSE06 is 3.54 eV, and without phonons nothing is absorbed between the two. The calculated cell is nearly 5 copies of a smaller one, whose bands it folds together, so the least direct gap here may be an indirect gap of that smaller cell.", "The transition across r²SCAN+U's least direct gap, at the zone-boundary point k = (0, 0, 0.5) in this cell's folded zone, is weak: its Kane energy 2|p|²/m is 0.04 eV, as a mean over polarisations. The first transition at that point whose mean Kane energy is 1 eV or more lies 1.08 eV higher.", "The polarisations' onsets lie close together: their spread, from where one reaches 1 per μm to where all do, is 0.06 eV.", "Up to 11 eV, the mean ε₂, smoothed by 0.1 eV, has a peak of 7.2 at 7.7 eV.", "The remaining notes are on the crystal's structure and ground state.", "The crystal's relaxation moved far from the starting structure."]}, "run_times": {"this_property": ["HSE06 single point with band energies (25 atoms, 27 k-points, bands at 9 k-points, spin-polarised): 2.1 min on 16 vCPUs (AMD EPYC).", "r²SCAN+U single point with independent-particle optics (25 atoms, 120 k-points, 60-point k-mesh for the optics, 222 bands, k·p interpolation between the k-points, spin-polarised): 3.8 min on 16 vCPUs (AMD EPYC).", "r²SCAN+U single point with independent-particle optics (25 atoms, 120 k-points, 1 k-point for the optics, 69 empty bands, spin-polarised): 3.2 min on 16 vCPUs (AMD EPYC).", "Together these used 2.4 vCPU-hours."]}}